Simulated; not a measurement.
{"formula": "ScSi", "space_group": "Cmcm", "property": "a structure, formation energy and energy above competing phases from up to four learned potentials", "method": {"name": "a look by learned potentials, starting from the crystal as relaxed in r²SCAN", "program": "UPET 0.3.1; MACE 0.3.16; ASE 3.30", "run_in": "the learned potential PET-MAD", "as_run": ["Learned potentials relaxed the crystal again, with its symmetry kept, so the structure and all values here come from their relaxations and not from DFT's. They give no moments and no gap. This is PET-MAD's structure."], "in_general": "Up to four learned potentials, and not DFT, relax the crystal, its elements and its likeliest competing phases: PET-MAD 1.6 and PET-OMATPES, which learned r²SCAN, and PET-OMat and MACE-MPA-0, which learned PBE. The first that suits it gives the values. None has dispersion or tells magnetic orders apart. For nine in ten dense, nonmagnetic crystals, volume was within 1% of r²SCAN's, and energy above competing phases within 25 meV per atom. ASE relaxes each structure, and our own scripts compare their energies. A gas is taken as a solid, with a fixed correction to r²SCAN's gas in the potentials that learned that functional."}, "notes": ["potential | learned from | space group | volume (Å³ per atom) | formation energy (eV per atom) | height above the lowest mixture (meV per atom)", "Fixed settings of the potentials' relaxations of a crystal and its competing phases, unless a run says otherwise: BFGS moves the atoms and the cell together, in steps of up to 0.15 Å, until the forces are under 0.003 eV/Å or ten energies in a row lie within 0.04 meV per atom. It stops after 300 steps, or fewer in a cell of over 20 atoms, and has then settled only if its energy moved by under 2 meV per atom in the last fifth of those steps."], "structure": {"cell": {"a": 3.992, "b": 9.892, "c": 3.663}, "sites": [["Sc", "4c", 0, 0.139, 0.25], ["Si", "4c", 0, 0.4193, 0.25]], "relaxed_in": "r²SCAN", "starting_structure": "a calculated one from the Materials Project"}, "values": {"volume_in_a_learned_potential_at_its_own_relaxed_structure_in_Å³_per_atom": 18.02, "formation_energy_in_a_learned_potential_at_its_own_relaxed_structures_in_eV_per_atom": -0.874, "energy_above_competing_phases_in_a_learned_potential_at_its_own_relaxed_structures_in_meV_per_atom": -71}, "notes_on_the_results": {"notes": ["Learned potentials relaxed the crystal again, with its symmetry kept, so the structure and all values here come from their relaxations and not from DFT's. They give no moments and no gap. This is PET-MAD's structure.", "Relaxed ScSi: space group Cmcm, 4 atoms in the primitive cell, 18.02 Å³ per atom, 3.37 g/cm³", "{\"group\": \"Cmcm\", \"cell\": {\"a\": 4.003, \"b\": 9.901, \"c\": 3.636}, \"sites\": [[\"Sc\", \"4c\", 0, 0.1413, 0.25], [\"Si\", \"4c\", 0, 0.4201, 0.25]]}", "Neighbours: Sc has 7 Si (1 at 2.76, 4 at 2.77 and 2 at 2.97 Å) and 8 Sc (2 at 3.34, 4 at 3.46 and 2 at 3.64 Å). Si has 2 Si at 2.41 Å (98° apart) and 7 Sc (1 at 2.76, 4 at 2.77 and 2 at 2.97 Å).", "PET-MAD | r²SCAN | Cmcm | 18.02 | −0.874 | −71", "PET-OMATPES | r²SCAN | Cmcm | 18.15 | −0.855 | −66", "PET-OMat | PBE | Cmcm | 18.17 | −0.832 | −77", "MACE-MPA-0 | PBE | Cmcm | 18.02 | −0.834 | −78", "Each potential's energies are on its own scale. It relaxed the elements too, and the listed phases that were likeliest to compete: 4 compounds of other formulas. In PET-MAD the energy above these competing phases is −71 meV per atom, which is the height above the mixture.", "In PET-MAD and PET-OMATPES, the lowest mixture is 66% Sc₁₁Si₁₀ (structure by analogy, space group I4/mmm) and 34% Sc₅Si₆ (from Alexandria, space group Cmmm), by atoms. In PET-OMat and MACE-MPA-0, it is 55% Sc₅Si₆ (from Alexandria, space group Cmmm) and 45% Sc₅Si₄ (from the Materials Project, space group Pnma), by atoms.", "Relaxing the crystal took 13 steps in PET-MAD, 12 steps in PET-OMATPES (from PET-MAD's result), 6 steps in PET-OMat and 11 steps in MACE-MPA-0."]}, "run_times": {"this_calculation": ["The learned potentials MACE-MPA-0, PET-MAD, PET-OMat and PET-OMATPES, relaxation in each, 9 runs: from 18 s (4 atoms) to 37 s (42 atoms) on 4 vCPUs (AMD EPYC), summing to 4.0 min."]}}